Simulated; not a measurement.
{"series": "Loss of Cl from ReClₙ as a radical, in the gas", "what_changes": "the number of ligands, n", "about": "These values are gathered from the members' own records, and the series may have further members that aren't given here. A pair of members is compared in the methods that have both. The methods disagree on it if two put it in opposite orders, each by more than any stated margin, and it's otherwise too close to tell if one is within that margin. Signs are counted likewise. A percentage is null where the mean size is within the margin. Agreement between methods doesn't show that they're right.", "quantities": [{"quantity": "the reaction's enthalpy at 298 K, in kJ/mol", "methods_and_checks": ["Single points, in Gaussian bases, on PBE0-D3(BJ) structures, with shared vibrational and spin–orbit terms. CCSD(T) is in a triple-zeta basis, with MP2's correction to quadruple zeta. A member may never have been made. The check that follows covers only the members that are marked as within it. On 30 measured transition metals' bond enthalpies (nearly all to F, Cl or methyl, and none of them to Zr or Hf), ωB97M-V is off by a mean of 18 kJ/mol (4.8%), and passes the marks that were set beforehand."], "members": [{"member": "ReCl6", "note": "It's within the check. ReCl6 has a degenerate ground state, whose spin–orbit lowering (about 14 kJ/mol to first order) is treated only roughly, and may be missed in part or wholly. Every method shares that error. The DFT code warned of ReCl6 in CCSD(T) (reference not lowest), so that method's value is less sure.", "ωB97M-V": 94.2, "PBE0-D3(BJ)": 129.5, "r²SCAN-D4": 168.2, "ωB97M(2)": 124.3, "CCSD(T)": 109.7}, {"member": "ReCl5", "note": "It's within the check. In ωB97M-V the doublet of ReCl4 is only 18 kJ/mol higher, which is too little to be sure of its spin.", "ωB97M-V": 248.6, "PBE0-D3(BJ)": 263.7, "r²SCAN-D4": 281.8, "ωB97M(2)": 264.6, "CCSD(T)": 253.7}, {"member": "ReCl4", "note": "It's within the check. In ωB97M-V the doublet of ReCl4 is only 18 kJ/mol higher, which is too little to be sure of its spin. In ωB97M-V the triplet of ReCl3 is only 16 kJ/mol higher, which is too little to be sure of its spin.", "ωB97M-V": 306.1, "PBE0-D3(BJ)": 313.9, "r²SCAN-D4": 331.6, "ωB97M(2)": 315.7, "CCSD(T)": 298.6}, {"member": "ReCl3", "note": "It's within the check. In ωB97M-V the triplet of ReCl3 is only 16 kJ/mol higher, which is too little to be sure of its spin.", "ωB97M-V": 316.8, "PBE0-D3(BJ)": 318.1, "r²SCAN-D4": 333.4, "ωB97M(2)": 315.7, "CCSD(T)": 300.3}, {"member": "ReCl2", "note": "It's within the check. The methods disagree on the spin of ReCl: the septet is lower in PBE0-D3(BJ) and r²SCAN-D4 and ωB97M(2). Every value is for the quintet.", "ωB97M-V": 440.1, "PBE0-D3(BJ)": 474.8, "r²SCAN-D4": 488.3, "ωB97M(2)": 455.5, "CCSD(T)": 448.2}, {"member": "ReCl", "note": "It's within the check. The methods disagree on the spin of ReCl: the septet is lower in PBE0-D3(BJ) and r²SCAN-D4 and ωB97M(2). Every value is for the quintet.", "ωB97M-V": 302.7, "PBE0-D3(BJ)": 315.4, "r²SCAN-D4": 329.0, "ωB97M(2)": 305.8, "CCSD(T)": 284.9}], "agreement": {"margin": 4.0, "all methods": {"on_each_member's_sign": {"agree": 6, "disagree": 0}, "on_each_pair's_order": {"agree": 12, "disagree": 0, "too_close_to_tell": 3}}, "PBE0-D3(BJ) against ωB97M-V": {"on_each_member's_sign": {"agree": 6, "disagree": 0}, "on_each_pair's_order": {"agree": 13, "disagree": 0, "too_close_to_tell": 2}, "mean_difference": 17.8, "mean_absolute_difference_as_percent_of_the_mean_size": 6.3, "mean_absolute_difference_in_changes_between_members_as_percent_of_their_mean_size": 13.1}, "r²SCAN-D4 against ωB97M-V": {"on_each_member's_sign": {"agree": 6, "disagree": 0}, "on_each_pair's_order": {"agree": 13, "disagree": 0, "too_close_to_tell": 2}, "mean_difference": 37.3, "mean_absolute_difference_as_percent_of_the_mean_size": 13.1, "mean_absolute_difference_in_changes_between_members_as_percent_of_their_mean_size": 18.7}, "ωB97M(2) against ωB97M-V": {"on_each_member's_sign": {"agree": 6, "disagree": 0}, "on_each_pair's_order": {"agree": 13, "disagree": 0, "too_close_to_tell": 2}, "mean_difference": 12.2, "mean_absolute_difference_as_percent_of_the_mean_size": 4.4, "mean_absolute_difference_in_changes_between_members_as_percent_of_their_mean_size": 10.3}, "CCSD(T) against ωB97M-V": {"on_each_member's_sign": {"agree": 6, "disagree": 0}, "on_each_pair's_order": {"agree": 13, "disagree": 0, "too_close_to_tell": 2}, "mean_difference": -2.18, "mean_absolute_difference_as_percent_of_the_mean_size": 4.1, "mean_absolute_difference_in_changes_between_members_as_percent_of_their_mean_size": 13.1}}}, {"quantity": "the length of the bond that breaks, in Å", "methods_and_checks": ["Relaxed in PBE0-D3(BJ), in the DFT code. On 33 measured gas-phase bond lengths, PBE0-D3(BJ) is off by a mean of 0.009 Å (0.5%), and passes the marks that were set beforehand."], "members": [{"member": "ReCl6", "PBE0-D3(BJ)": 2.269}, {"member": "ReCl5", "PBE0-D3(BJ)": 2.298}, {"member": "ReCl4", "PBE0-D3(BJ)": 2.229}, {"member": "ReCl3", "PBE0-D3(BJ)": 2.242}, {"member": "ReCl2", "PBE0-D3(BJ)": 2.277}, {"member": "ReCl", "PBE0-D3(BJ)": 2.178}]}]}